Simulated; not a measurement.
{"formula": "Bi2MgSe4", "space_group": "R-3m", "property": "Seebeck coefficient against doping and temperature", "of": {"carriers": "electrons"}, "method": {"name": "Boltzmann equation at a constant relaxation time, on HSE06's bands with spin–orbit coupling, as our own script fitted them to its levels and r²SCAN's", "program": "The DFT code and BoltzTraP2 26.3.1", "known_error": "In our tests on 16 doped crystals with gaps under 1 eV in r²SCAN, it missed 66 measured coefficients by 20 μV/K in the median, and nine in ten by under 70. Our checks add no k-points between the lines that a note describes, so a value can occasionally be off by several times what they show, above all where many bands cross near an edge, as in a supercell."}, "notes": ["Each mass is that of one parabolic band with as many electrons and the same conductivity or Seebeck coefficient. Those are of the electrons alone, and count the undoped crystal's own among them.", "The values without an axis are for grains of all orientations side by side.", "While one sign of carrier conducts, the coefficient depends on how the relaxation time changes with energy, and not on its length. The second set of values has scattering in proportion to the density of states, which in doped crystals missed measurements by more, nearly always falling short, and sometimes had the wrong sign.", "Doping only moves the Fermi level in the static crystal's bands, which is crude at 10²¹ per cm³. Phonon drag and polarons are left out, and whether the crystal can be so doped or so heated isn't calculated.", "The remaining notes are on the crystal's structure and ground state.", "The ground state's two gaps alone don't show whether spin–orbit coupling has inverted the bands.", "Without spin–orbit coupling, the gap in r²SCAN+rVV10 of a compound of Pb, Bi or Po can be far wider than the real one, as it is in PbTe and Bi₂Te₃.", "With spin–orbit coupling a gap in r²SCAN+rVV10 is usually too narrow, unless the bands are inverted, so it needn't be nearer the real one than the gap without."], "caution": "Some of these results are doubtful; see the notes after them.", "values": {"net_doping_per_cm3": [1e+18, 1e+19, 1e+20, 1e+21], "seebeck_coefficient_microvolt_per_K": {"300 K": [-286, -121, -36, null], "600 K": [-384, -204, -71, null], "900 K": [-259, -260, -113, null]}, "seebeck_coefficient_with_scattering_by_density_of_states_microvolt_per_K": {"300 K": [-227, -66, -1, null], "600 K": [-313, -130, -7, null], "900 K": [-278, -180, -28, null]}, "seebeck_coefficient_by_axis_microvolt_per_K": {"a": {"300 K": [-288, -123, -39, null], "600 K": [-390, -208, -75, null], "900 K": [-293, -265, -115, null]}, "c": {"300 K": [-273, -104, 42, null], "600 K": [-340, -162, 12, null], "900 K": [-4, -196, -68, null]}}, "conductivity_over_relaxation_time_1e18_per_ohm_m_s": {"300 K": [0.15, 1.3, 7.5, null], "600 K": [0.12, 1.1, 6.8, null], "900 K": [0.18, 0.88, 6.0, null]}, "conductivity_over_relaxation_time_by_axis_1e18_per_ohm_m_s": {"a": {"300 K": [0.19, 1.7, 11, null], "600 K": [0.16, 1.5, 9.7, null], "900 K": [0.23, 1.2, 8.5, null]}, "c": {"300 K": [0.055, 0.45, 0.96, null], "600 K": [0.037, 0.31, 0.89, null], "900 K": [0.063, 0.21, 0.84, null]}}, "undoped_seebeck_coefficient_microvolt_per_K": {"300 K": -346, "600 K": -195, "900 K": -136}, "undoped_seebeck_coefficient_with_scattering_by_density_of_states_microvolt_per_K": {"300 K": -639, "600 K": -356, "900 K": -250}, "undoped_seebeck_coefficient_by_axis_microvolt_per_K": {"a": {"300 K": -491, "600 K": -276, "900 K": -191}, "c": {"300 K": 214, "600 K": 172, "900 K": 165}}, "undoped_conductivity_over_relaxation_time_1e18_per_ohm_m_s": {"300 K": 3.5e-05, "600 K": 0.015, "900 K": 0.14}, "undoped_conductivity_over_relaxation_time_by_axis_1e18_per_ohm_m_s": {"a": {"300 K": 4.2e-05, "600 K": 0.018, "900 K": 0.17}, "c": {"300 K": 2.2e-05, "600 K": 0.0078, "900 K": 0.063}}, "undoped_carriers_of_each_sign_per_cm3": {"300 K": 160000000000000.0, "600 K": 8.5e+16, "900 K": 1e+18}, "fermi_level_above_the_conduction_band_bottom_eV": {"300 K": [-0.02, 0.07, 0.26, null], "600 K": [-0.1, 0.03, 0.24, null], "900 K": [-0.18, -0.03, 0.21, null]}, "conductivity_mass_in_electron_masses": {"300 K": [0.19, 0.22, 0.38, null], "600 K": [0.24, 0.26, 0.42, null], "900 K": [0.31, 0.33, 0.47, null]}, "seebeck_mass_in_electron_masses": {"300 K": [0.2, 0.21, 0.26, null], "600 K": [0.22, 0.23, 0.26, null], "900 K": [0.25, 0.26, 0.3, null]}, "highest_power_factor_over_relaxation_time_1e10_W_per_m_K2_s": {"300 K": 1.9, "600 K": 5.6, "900 K": 13}, "doping_at_that_power_factor_per_cm3": {"300 K": 8e+18, "600 K": 5e+20, "900 K": 6e+20}, "seebeck_coefficient_at_that_power_factor_microvolt_per_K": {"300 K": -132, "600 K": -59, "900 K": -86}, "with_a_coefficient_of_at_least_100_microvolt_per_K": {"highest_power_factor_over_relaxation_time_1e10_W_per_m_K2_s": {"600 K": 4.9, "900 K": 8.1}, "doping_at_that_power_factor_per_cm3": {"600 K": 2e+19, "900 K": 5e+19}, "seebeck_coefficient_at_that_power_factor_microvolt_per_K": {"600 K": -147, "900 K": -152}}, "gap_of_these_bands_eV": 0.51}, "structure": {"cell": {"a": 4.072, "c": 39.001}, "sites": [["Mg", "3a", 0, 0, 0], ["Bi", "6c", 0, 0, 0.4226], ["Se", "6c", 0, 0, 0.1296], ["Se", "6c", 0, 0, 0.2958]], "relaxed_in": "r²SCAN+rVV10", "starting_structure": "a guess, made by putting other elements into a known structure and scaling its cell"}, "ground_state": {"method": "r²SCAN+rVV10", "program": "dft", "energy_above_hull_meV_per_atom": 12, "magnetic_order": "none"}, "notes_on_the_results": {"notes": ["The bands are r²SCAN's, corrected by a fit to HSE06's own levels at 49 k-points. Near the edges the fit misses a point that is left out of it by about 1 meV, on average.", "The bands have a gap of 0.51 eV, against a gap of 0.38 eV in r²SCAN with spin–orbit coupling. HSE06 was made self-consistent on a thin k-mesh, which can widen a narrow gap by about 0.05 eV.", "The sums count the calculated bands' states within 1.2 eV of the band edges, with BoltzTraP2's limit on the Fermi function's argument (fd._FD_XMAX) set to 60. For the second set, our script finds the mean squared velocity at each energy in bins of 0.005 meV, on up to eight randomly shifted k-meshes.", "BoltzTraP2 interpolated the bands from 544 k-points that symmetry leaves distinct, and misses further points near the edges by about 1 meV. The crystal's lattice planes lie up to 13.0 Å apart, so each k-point near a band edge was put on a line of 16 across the zone, at right angles to those planes. As a check, the sums were repeated with lines of half as many, and with a Fourier series that is smoother from one line to the next, each time with other random shifts. That changes the given tables of Seebeck coefficients and conductivities by 1% or less, with a coefficient's size taken as at least 86 μV/K and at most 500.", "The undoped crystal's own electrons and holes change the coefficient by 10 μV/K or more up to 10¹⁸ per cm³ at 900 K, and the second set's often at heavier doping and lower temperature too. Those values hang on the gap, and on giving electrons and holes the same relaxation time.", "The undoped values hang on the gap, and the coefficient above all on the assumption that electrons and holes have the same relaxation time. At 300 and 600 K they hold only for a perfect crystal, since a real one's defects can outnumber so few carriers.", "A null Seebeck coefficient at one doping is where the Fermi level would lie over 0.5 eV beyond the gap, which wasn't calculated.", "The highest power factor is sought among the dopings of 10¹⁷ to 10²¹ per cm³ that give the coefficient the carriers' own sign, and leave the Fermi level within 0.5 eV of the gap. At 600 and 900 K it is still rising at one of those limits. At 600 and 900 K its coefficient is under 100 μV/K in size, so the carriers' own conduction of heat would leave a poor thermoelectric."]}, "run_times": {"this_property": ["r²SCAN single point, 2 runs (7 atoms): 7 s (64 k-points) and 13 s (256 k-points) on 4 vCPUs (AMD EPYC).", "r²SCAN single point with band energies, 2 runs (7 atoms, 64 k-points): 6 s (bands at 3 k-points) and 12 s (bands at 48 k-points) on 4 vCPUs (AMD EPYC).", "r²SCAN+SOC single point with band energies, 3 runs (7 atoms, 64 k-points): from 8 s (bands at 30 k-points) to 20 s (bands at 43 k-points) on 16 vCPUs, summing to 37 s.", "r²SCAN+SOC single point with band energies, 2 runs (7 atoms, 64 k-points): 21 s (bands at 4 k-points) and 31 s (bands at 12 k-points) on 4 vCPUs (Intel Xeon).", "Gaussian-process model of a hybrid's correction to the bands, 3 runs: 1 to 2 s each on 4 vCPUs (AMD EPYC), summing to 4 s.", "HSE06+SOC single point with band energies, 2 runs (7 atoms, 16 k-points, light settings): 85 s (bands at 25 k-points) and 1.7 min (bands at 20 k-points) on 16 vCPUs (AMD EPYC).", "r²SCAN+SOC single point with band energies, 4 runs (7 atoms, 64 k-points): from 22 s (bands at 117 k-points) to 47 s (bands at 118 k-points) on 16 vCPUs (Intel Xeon), summing to 2.5 min.", "BoltzTraP2, band interpolation and Boltzmann transport, 3 runs (7 atoms, 5 bands): from 12 s to 25 s (both of those: 544 irreducible k-points) on 4 vCPUs (AMD EPYC), summing to 51 s.", "Together these used 1.8 vCPU-hours."]}}